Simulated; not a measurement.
{"formula": "Co2IrPt3", "space_group": "Cmmm", "property": "relaxed structure and formation energy", "method": {"name": "r²SCAN", "program": "dft", "known_error": "On magnetic metals in our tests, it missed measured formation enthalpies by 0.08 eV per atom and volumes by 2% on average. Its competing phases and elements may have used any of our builds. Put on one zero, their energies agreed within 0.13 meV per atom in nine of ten, but about one magnetic run in fifty ended in another state."}, "notes": ["A learned potential took the relaxation's first steps, and DFT finished it. No distortion of lower symmetry was looked for, except any that an order of spins or orbitals brings, so the crystal may be unstable against one.", "The values with spin–orbit coupling rest on a further run, with no atom moved and the spins started along c. All the others leave it out.", "The hull is built from a list of measured and predicted phases of these elements, in the same method. Most of those were relaxed by a learned potential and then loosely by DFT, which in a few left the potential's cell as it was.", "In our tests the cohesive energies of 22 transition metals missed by 0.4 eV per atom on average, and a compound carries its elements' errors in proportion.", "The states at the Fermi level are averaged over about 0.1 eV.", "A label such as Co1 counts that element's sites, in the structure's order.", "The formation energy is relative to ferromagnetic fcc Co (lower in r²SCAN than its usual form), fcc Ir and fcc Pt.", "Our list of phases has no other structure of this formula, so none was compared.", "r²SCAN puts the magnetic metals Cr, Fe and Co too low in energy beside many of their compounds, so one that has been made can seem unstable, most of all where that element is among its competing phases. In our tests, the formation energies of CoSb, Co₂P, Zr₂Co, HfCo₂, FeGe, FeSi and Cr₃Si lay about 0.1 to 0.2 eV per atom above measured ones, but those of Pt's alloys with Cr or Fe (CrPt₃, FePt, FePt₃ and Fe₃Pt) lay about as far below.", "r²SCAN can give a metal moments that are too large, or that the real one lacks, and can choose the wrong order."], "structure": {"cell": {"a": 3.813, "b": 11.411, "c": 7.672}, "sites": [["Co", "2a", 0, 0, 0], ["Co", "2d", 0, 0, 0.5], ["Co", "4i", 0, 0.3333, 0], ["Ir", "4j", 0, 0.3329, 0.5], ["Pt", "4l", 0, 0.5, 0.2446], ["Pt", "8n", 0, 0.1654, 0.2409]], "relaxed_in": "r²SCAN", "before_relaxation": {"source": "a calculated one from the Alexandria database", "space_group": "Cmmm", "cell": {"a": 3.844, "b": 11.507, "c": 7.632}, "sites": [["Co", "2a", 0, 0, 0], ["Co", "2d", 0, 0, 0.5], ["Co", "4i", 0, 0.3344, 0], ["Ir", "4j", 0, 0.3355, 0.5], ["Pt", "4l", 0, 0.5, 0.2424], ["Pt", "8n", 0, 0.1657, 0.2409]]}}, "values": {"formation_energy_eV_per_atom": -0.044, "energy_above_hull_meV_per_atom": 79, "cohesive_energy_eV_per_atom": 5.65, "band_gap_eV": 0.0, "states_at_fermi_level_per_eV_per_atom": 0.79, "unenhanced_sommerfeld_coefficient_mJ_per_K2_per_mol_of_atoms": 1.86, "density_g_per_cm3": 17.81, "volume_Å3_per_atom": 13.91, "magnetic_order": "ferromagnetic", "kind_of_order_is_decided_in_this_method": true, "net_moment_μB_per_formula_unit": 6.0, "formation_energy_with_spin_orbit_eV_per_atom": -0.039, "band_gap_with_spin_orbit_eV": 0.0, "states_at_fermi_level_with_spin_orbit_per_eV_per_atom": 0.84, "dimensions_of_bonding": 3, "is_polar": false, "nearest_neighbours_Å": {"Co–Pt": 2.64, "Ir–Ir": 2.69, "Co–Ir": 2.7}, "neighbours": {"Co1": "8 Pt (4 at 2.64 and 4 at 2.68 Å) and 4 Co at 2.69 Å [cuboctahedron]", "Co2": "4 Ir at 2.70 Å and 8 Pt (4 at 2.73 and 4 at 2.74 Å) [cuboctahedron]", "Co3": "8 Pt (6 at 2.66 and 2 at 2.67 Å) and 4 Co at 2.69 Å [cuboctahedron]", "Ir": "2 Ir at 2.69 Å, 2 Co at 2.70 Å and 8 Pt (2 at 2.73, 4 at 2.75 and 2 at 2.76 Å) [cuboctahedron]", "Pt1": "6 Co (2 at 2.67, 2 at 2.68 and 2 at 2.73 Å), 4 Pt at 2.68 Å and 2 Ir at 2.73 Å [cuboctahedron]", "Pt2": "5 Co (1 at 2.64, 3 at 2.66 and 1 at 2.74 Å), 4 Pt (2 at 2.68 and 2 at 2.71 Å) and 3 Ir (2 at 2.75 and 1 at 2.76 Å) [cuboctahedron]"}, "lowest_mixture_of_other_formulas": [{"formula": "CoPt2", "space_group": "I4/mmm", "share_of_atoms": 0.7, "formation_energy_eV_per_atom": -0.152, "structure_is_from": "Alexandria"}, {"formula": "Ir", "share_of_atoms": 0.167}, {"formula": "Co3Pt", "space_group": "P6_3/mmc", "share_of_atoms": 0.133, "formation_energy_eV_per_atom": -0.117, "structure_is_from": "the Materials Project"}], "energy_above_that_mixture_meV_per_atom": 79}, "run_times": {"relaxation_and_ground_state": ["The learned potential PET-OMat, first guess at the structure, which DFT may not use (12 atoms): 7 s on 4 vCPUs (AMD EPYC).", "r²SCAN single point, 9 runs (12 atoms): from 13 s (216 k-points, light settings) to 52 s (216 k-points, spin-polarised, light settings) on 4 vCPUs (AMD EPYC), summing to 4.3 min.", "r²SCAN single point, 19 runs (spin-polarised): from 9 s (12 atoms, 300 k-points, light settings) to 2.5 min (24 atoms, 120 k-points, light settings) on 16 vCPUs (Intel Xeon), summing to 20 min.", "r²SCAN relaxation, 5 runs (spin-polarised): from 36 s (12 atoms, 600 k-points, 3 steps) to 4.6 min (24 atoms, 120 k-points, 8 steps) on 16 vCPUs (Intel Xeon), summing to 8.9 min.", "r²SCAN single point (12 atoms, 216 k-points, spin-polarised, light settings): 97 s on 4 vCPUs (AMD EPYC).", "r²SCAN single point with band energies (12 atoms, 600 k-points, bands at 204 k-points, spin-polarised): 61 s on 16 vCPUs (Intel Xeon).", "r²SCAN single point with density of states (12 atoms, 108 k-points, 864-point k-mesh for the density of states, spin-polarised): 40 s on 16 vCPUs (Intel Xeon).", "r²SCAN+SOC single point with density of states (12 atoms, 108 k-points, 864-point k-mesh for the density of states): 60 s on 16 vCPUs (Intel Xeon).", "Together these used 8.7 vCPU-hours."]}}